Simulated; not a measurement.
{"formula": "ZrTi2Cu", "space_group": "P4/mmm", "property": "electric field gradients and quadrupole couplings", "method": {"name": "r²SCAN", "program": "dft", "known_error": "In our tests on 74 crystals, 83 quadrupole couplings of various elements lay typically 10% from the measured ones, and within 25% four times in five, though small ones can be far off."}, "notes": ["The gradients are for atoms at rest. Vzz is the tensor's principal value of largest size. A coupling is the size of eQVzz/h, for the isotope's tabulated quadrupole moment Q (Stone, IAEA, INDC(NDS)-0833, 2021)."], "caution": "Some of these results are doubtful; see the notes after them.", "structure": {"cell": {"a": 3.034, "c": 7.468}, "sites": [["Zr", "1a", 0, 0, 0], ["Ti", "2h", 0.5, 0.5, 0.2852], ["Cu", "1b", 0, 0, 0.5]], "relaxed_in": "r²SCAN", "starting_structure": "a calculated one from the Alexandria database"}, "values": {"sites": {"Zr": {"Vzz_1e21_V_per_m2": -6.46, "asymmetry": 0.0, "isotope": "91Zr", "quadrupole_coupling_size_MHz": 27.5, "highest_NQR_line_MHz": 8.24}, "Ti": {"Vzz_1e21_V_per_m2": 1.16, "asymmetry": 0.0, "isotope": "49Ti", "quadrupole_coupling_size_MHz": 6.9, "highest_NQR_line_MHz": 1.48}, "Cu": {"Vzz_1e21_V_per_m2": -3.08, "asymmetry": 0.0, "Vzz_axis": "along c", "isotope": "63Cu", "quadrupole_coupling_size_MHz": 16.4, "highest_NQR_line_MHz": 8.2}}}, "ground_state": {"method": "r²SCAN", "program": "dft", "energy_above_hull_meV_per_atom": 89, "magnetic_order": "none"}, "notes_on_the_results": {"notes": ["By Löwdin's projections, Cu's d orbitals hold 9.65 electrons, and dxy + dx²−y² − (dxz + dyz)/2 − dz² is −0.01, with z along the axis of Vzz. These counts move charge from anions to cations, so they compare only between sites with like neighbours, and to about 0.03 electron. A positive imbalance makes Vzz more positive, but uneven p orbitals, which aren't counted, often outweigh it.", "At Zr and Ti, a coarser mesh of k-points may change the gradient by up to a quarter, or by 0.04 × 10²¹ V/m² where it is small."]}, "run_times": {"this_property": ["r²SCAN single point with electric field gradients (4 atoms, 14,580 k-points): 12 s on 16 vCPUs (AMD EPYC).", "r²SCAN single point with electric field gradients (4 atoms, 5,600 k-points): 25 s on 4 vCPUs (Intel Xeon).", "r²SCAN single point (4 atoms, 2,904 k-points): 19 s on 4 vCPUs (Intel Xeon).", "Together these used 6.1 vCPU-minutes."]}}